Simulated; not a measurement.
{"formula": "AuTe2Cl", "space_group": "Cmcm", "property": "surface energy and work function", "of": {"face": "(0 1 0)", "termination": "Cl, with 2 Te at 2.72 Å beneath it as cut"}, "method": {"name": "r²SCAN+rVV10 on a slab", "program": "dft", "known_error": "In our r²SCAN tests, work functions were 0.2 eV too low on average and up to 0.7 (37 faces of 16 crystals), and five elements' mean surface energies within 21% of measurement; compounds' are untested."}, "notes": ["The surface stress is rough: in our test on one face of a metal, it went from 0.8 to 1.9 N/m with the mesh and the thickness.", "Layers, chains or molecules can stay where the learned potential left them, with forces under the limit, so the outer atoms' moves are unsure.", "The cut isn't flat, but goes round some atoms.", "The cut breaks 5.6 Au–Cl (3.00 Å) bonds per nm², for the two new faces together.", "The slab is bare and stoichiometric. A learned potential (PET-OMat) chose its cut and starting positions, from which r²SCAN+rVV10 relaxed it, with its middle held. A reconstruction may have been missed, and no other thickness was tried.", "The values leave out spin–orbit coupling."], "caution": "The crystal's structure or ground state is in some doubt; see the notes after the results.", "values": {"surface_energy_J_per_m2": 0.48, "work_function_eV": 6.3, "tensile_surface_stress_averaged_over_directions_N_per_m": 0.5, "outer_atoms_move_out_from_slab_middle_A": {"Cl": -0.35}}, "structure": {"cell": {"a": 4.046, "b": 11.982, "c": 8.803}, "sites": [["Au", "4c", 0, 0.088, 0.25], ["Te", "8f", 0, 0.3898, 0.551], ["Cl", "4c", 0, 0.8373, 0.25]], "relaxed_in": "r²SCAN+rVV10", "starting_structure": "a measured one from the Crystallography Open Database", "slab": {"atoms": 24, "thickness_A": 18.0, "surface_cell": {"a": 4.05, "b": 8.8, "gamma": 90.0}}}, "ground_state": {"method": "r²SCAN+rVV10", "program": "dft", "energy_above_hull_meV_per_atom": 0, "magnetic_order": "none"}, "notes_on_the_results": {"notes": ["Another cut of this face gives 0.34 J/m².", "The remaining notes are on the crystal's structure and ground state.", "Learned potentials relaxed some other structures of this formula and put them higher, and DFT didn't calculate them, so one may still be lower."]}, "run_times": {"this_property": ["The learned potential PET-OMat, first guess at the structure, which DFT may not use (8 atoms): 9 s on 4 vCPUs (AMD EPYC).", "The learned potential PET-OMat, screening and relaxations of candidate slabs, 3 runs (at most 112 atoms): from 34 s (1 face) to 3.2 min (14 faces) on 16 vCPUs (Intel Xeon), summing to 4.5 min.", "r²SCAN+rVV10 relaxation in a fixed cell, 4 runs (cell with vacuum): from 34 s (16 atoms, 81 k-points, 7 steps) to 70 s (24 atoms, 36 k-points, 7 steps) on 16 vCPUs (AMD EPYC), summing to 3.2 min.", "r²SCAN+rVV10 single point, 7 runs: from 20 s (8 atoms, 1,568 k-points) to 65 s (24 atoms, 70 k-points, cell with vacuum) on 16 vCPUs (AMD EPYC), summing to 4.1 min.", "Together these used 3.2 vCPU-hours.", "These runs were for 4 cuts of its faces together."]}}